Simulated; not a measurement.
{"formula": "Cs2K3PuO6", "space_group": "C2/m", "property": "magnetic ground state among collinear orders", "method": {"name": "r²SCAN+U (U = 1 eV on Pu)", "program": "dft", "known_error": "Our tests don't give its error for the magnetic order of a compound of Np or Pu, and it can choose the wrong order, or give one to a crystal that really has none."}, "notes": ["The moments are spins alone, and a site's is that within a sphere whose radius is about 0.4 of its atom's shortest bond.", "A label such as O1 counts that element's sites, in the structure's order.", "The values with spin–orbit coupling rest on a further run, with no atom moved and the spins started along c. All the others leave it out. A small change in an actinide's spin doesn't show that the coupling matters little.", "The moments on plutonium are the spins alone, without the orbital moment, which opposes the spin and is usually as large or larger. The real moments on plutonium, and their order, may be quite different, or they may vanish.", "With spin–orbit coupling a gap in r²SCAN+U is usually too narrow, so it needn't be nearer the real one than the gap without."], "caution": "Some of these results are doubtful; see the notes after them.", "structure": {"cell": {"a": 7.001, "b": 12.221, "c": 6.353, "beta": 112.86}, "sites": [["Cs", "4g", 0, 0.1693, 0], ["K", "2c", 0, 0, 0.5], ["K", "4h", 0, 0.3496, 0.5], ["Pu", "2b", 0, 0.5, 0], ["O", "4i", 0.3266, 0, 0.1878], ["O", "8j", 0.1844, 0.3833, 0.2086]], "relaxed_in": "r²SCAN+U (U = 1 eV on Pu)", "starting_structure": "a calculated one from the Alexandria database"}, "values": {"magnetic_order": "ferromagnetic", "kind_of_order_is_decided_in_this_method": false, "net_moment_μB_per_formula_unit": 1.0, "magnetisation_T": 0.047, "site_moments_μB": {"Pu": 1.3, "O1": -0.08, "O2": -0.09}, "with_spin_orbit": {"sizes_of_spin_moments_μB": {"Pu": 1.18}, "net_spin_moment_μB_per_formula_unit": 0.97}, "without_it_on_the_same_k_points": {"sizes_of_spin_moments_μB": {"Pu": 1.3}, "net_spin_moment_μB_per_formula_unit": 1.0}, "list_of_orders": [{"order": "spins opposed in none of the Pu–Pu pairs at 6.35 Å, all at 7.00 Å and half at 7.04 Å", "energy_meV_per_magnetic_atom": -0.1}, {"order": "spins opposed in none of the Pu–Pu pairs at 6.35 Å, none at 7.00 Å and all at 7.04 Å", "energy_meV_per_magnetic_atom": -0.1}, {"order": "spins opposed in all of the Pu–Pu pairs at 6.35 Å, none at 7.00 Å and none at 7.04 Å", "energy_meV_per_magnetic_atom": -0.1}, {"order": "spins opposed in all of the Pu–Pu pairs at 6.35 Å, none at 7.00 Å and all at 7.04 Å", "energy_meV_per_magnetic_atom": 0.0}, {"order": "parallel spins", "energy_meV_per_magnetic_atom": 0}]}, "ground_state": {"method": "r²SCAN+U", "program": "dft", "energy_above_hull_meV_per_atom": 29}, "notes_on_the_results": {"notes": ["By their coarse meshes of k-points, the list's energies can be several meV off.", "The lowest orders that were compared lie within 1 meV per magnetic atom of each other, so in this method the crystal would order only below about 10 K, if at all, unless other pairs of spins couple more strongly.", "The magnetic order is undecided, since the lowest states are too close to rank with confidence. One of them has opposed spins and no net moment, and the values are for another.", "No state is clearly lower than this one, of those found from seven collinear starts. The list's distances and energies, per Pu, are from rougher runs with fewer k-points, on the structure relaxed from parallel spins. With the full k-points, and relaxed only where that promised a gain, the best other state lies 0.1 meV per Pu lower. That is so slight that parallel spins are shown by convention. In the rougher runs, an opposed order at 0.0 meV per Pu has a gap in r²SCAN+U that is 0.05 eV wider than parallel spins'. The list leaves out further states, from 0.0 up.", "The electrons with a U may settle in several states, and this is the lowest that a search found in this cell."]}}